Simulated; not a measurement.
{"formula": "ZrTiSbP", "space_group": "P-3m1", "property": "relaxed structure and formation energy", "method": {"name": "r²SCAN", "program": "dft", "known_error": "On compounds other than oxides and halides in our tests, it missed measured formation enthalpies by 0.06 eV per atom and volumes by 1.6% on average. Its competing phases and elements may have used any of our builds. Put on one zero, their energies agreed within 0.13 meV per atom in nine of ten, but about one magnetic run in fifty ended in another state."}, "notes": ["A learned potential took the relaxation's first steps, and DFT finished it. No distortion of lower symmetry was looked for, except any that an order of spins or orbitals brings, so the crystal may be unstable against one.", "The values with spin–orbit coupling rest on a further run, with no atom moved. All the others leave it out.", "The hull is built from a list of measured and predicted phases of these elements, in the same method. Most of those were relaxed by a learned potential and then loosely by DFT, which in a few left the potential's cell as it was.", "In our tests the cohesive energies of 22 transition metals missed by 0.4 eV per atom on average, and a compound carries its elements' errors in proportion.", "The states at the Fermi level are averaged over about 0.1 eV.", "A label such as P1 counts that element's sites, in the structure's order.", "Our list of phases has no other structure of this formula, so none was compared."], "values": {"formation_energy_eV_per_atom": -1.138, "energy_above_hull_meV_per_atom": 14, "cohesive_energy_eV_per_atom": 5.21, "band_gap_eV": 0.0, "states_at_fermi_level_per_eV_per_atom": 0.3, "unenhanced_sommerfeld_coefficient_mJ_per_K2_per_mol_of_atoms": 0.72, "density_g_per_cm3": 6.16, "volume_Å3_per_atom": 19.66, "magnetic_order": "none", "formation_energy_with_spin_orbit_eV_per_atom": -1.139, "band_gap_with_spin_orbit_eV": 0.0, "states_at_fermi_level_with_spin_orbit_per_eV_per_atom": 0.3, "dimensions_of_bonding": 3, "is_polar": false, "nearest_neighbours_Å": {"Ti–P": 2.49, "Zr–P": 2.58, "Ti–Sb": 2.82}, "neighbours": {"Zr": "3 P at 2.58 Å, 3 Sb at 2.96 Å and 9 Zr (3 at 3.55 and 6 at 3.75 Å)", "Ti": "3 P at 2.49 Å, 3 Sb at 2.82 Å and 3 Ti at 3.27 Å", "Sb": "3 Ti at 2.82 Å and 3 Zr at 2.96 Å", "P1": "6 Zr at 2.58 Å [PZr₆ octahedron]", "P2": "6 Ti at 2.49 Å [PTi₆ octahedron, angles 82 to 98°]"}, "shortest_distances_of_other_pairs_Å": {"Sb–Sb": 3.75, "Zr–Ti": 3.83}, "lowest_mixture_of_other_formulas": [{"formula": "Ti2SbP", "space_group": "P6_3/mmc", "share_of_atoms": 0.5, "formation_energy_eV_per_atom": -1.015, "structure_is_from": "the Materials Project"}, {"formula": "Zr2SbP", "space_group": "P6_3/mmc", "share_of_atoms": 0.5, "formation_energy_eV_per_atom": -1.289, "structure_is_from": "the Materials Project"}], "energy_above_that_mixture_meV_per_atom": 14}, "structure": {"cell": {"a": 3.745, "c": 12.949}, "sites": [["Zr", "2d", "1/3", "2/3", 0.109], ["Ti", "2d", "1/3", "2/3", 0.4051], ["Sb", "2d", "1/3", "2/3", 0.7352], ["P", "1a", 0, 0, 0], ["P", "1b", 0, 0, 0.5]], "relaxed_in": "r²SCAN", "before_relaxation": {"source": "a calculated one from the Open Quantum Materials Database", "space_group": "P-3m1", "cell": {"a": 3.741, "c": 13.006}, "sites": [["Zr", "2d", "1/3", "2/3", 0.1089], ["Ti", "2d", "1/3", "2/3", 0.4057], ["Sb", "2d", "1/3", "2/3", 0.7347], ["P", "1a", 0, 0, 0], ["P", "1b", 0, 0, 0.5]]}}, "notes_on_the_results": {"notes": ["Through its 3 P, Zr shares edges with 3 Zr, and corners with 9 Zr (Zr–P–Zr 93 to 180°). Through its 3 P, Ti shares edges with 3 Ti, and corners with 9 Ti (Ti–P–Ti 98 to 180°). That count leaves out Sb.", "The formation energy is relative to ω-Zr (lower in r²SCAN than its usual form), ω-Ti (lower in r²SCAN than its usual form), rhombohedral Sb and black P (measured enthalpies usually start from red P or else from white P, which lies higher).", "No lower state came from starting with parallel or opposed spins."]}, "run_times": {"relaxation_and_ground_state": ["The learned potential PET-MAD, first guess at the structure, which DFT may not use (8 atoms): 13 s on 4 vCPUs (AMD EPYC).", "r²SCAN single point, 8 runs (8 atoms): from 11 s (225 k-points, light settings) to 31 s (225 k-points, spin-polarised, light settings) on 4 vCPUs (Intel Xeon), summing to 2.5 min.", "r²SCAN single point, 3 runs (16 atoms, 144 k-points, spin-polarised, light settings): 8 to 26 s each on 16 vCPUs (Intel Xeon), summing to 58 s.", "r²SCAN relaxation (8 atoms, 300 k-points, 5 steps): 7 s on 16 vCPUs (Intel Xeon).", "r²SCAN single point with band energies (8 atoms, 324 k-points, bands at 165 k-points): 13 s on 16 vCPUs (Intel Xeon).", "r²SCAN single point with density of states (8 atoms, 144 k-points, 1,152-point k-mesh for the density of states): 25 s on 4 vCPUs (Intel Xeon).", "r²SCAN+SOC single point with density of states (8 atoms, 144 k-points, 1,152-point k-mesh for the density of states): 34 s on 16 vCPUs (Intel Xeon).", "Together these used 42 vCPU-minutes."]}}